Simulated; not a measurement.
{"formula": "AgInS2", "space_group": "Pna2_1", "property": "core-level shift in X-ray photoemission", "of": {"line": "In 3d", "reference": "indium, in space group 139"}, "method": {"name": "r²SCAN without spin–orbit coupling, with a core electron taken out of one atom in a supercell of 32 atoms, and the valence electrons relaxed (ΔSCF). Our own script subtracts the reference crystal's result", "program": "VASP 6.6.1, with our DFT code and pydefect 0.10.1 for a charged supercell's images", "known_error": "In our tests on 31 lines of mostly covalent crystals with a gap and no oxygen or halogen, it missed the measured shifts by 0.3 eV on average, usually too high, and by about 0.9 in diamond, AlN and ZnS, while in ionic oxides most shifts were about 1 eV too high."}, "notes": ["The hole leaves the supercell charged. The screening part includes a correction of +0.35 eV for its periodic images, with the electrons' permittivity of 6.3 to 6.5 that our DFT code gives in r²SCAN.", "Counted from the valence band's top, as the known error's measurements of such crystals are too, a shift tells as much of that top as of the atom's charge. Counted from the Fermi level, as most spectra are, the line would lie higher by up to that top's real distance from the conduction band. The top is r²SCAN's, whose error differs between kinds of state, so a small shift between two crystals with unlike tops may be the functional's.", "A positive shift is a higher binding energy than the reference's. The initial-state part is from the level's depth in the ground state, and the screening part is positive where the hole is screened less well than in the reference. Satellites, vibrations and surfaces are left out.", "The level's depth is from the crystal's own cell, and the screening part from two runs of the supercell with the same settings, with the hole and without. There the hole's atom is a species of its own, and the others may have softer PAW files.", "The reference was calculated at its measured structure.", "The remaining notes are on the crystal's structure and ground state.", "r²SCAN puts Cu's and Ag's filled d levels too high, so such a compound's gap is typically 0.6 to 1.1 eV too narrow, and can close."], "structure": {"cell": {"a": 7.049, "b": 8.297, "c": 6.744}, "sites": [["Ag", "4a", 0.0883, 0.124, 0], ["In", "4a", 0.0771, 0.6258, -0.0046], ["S", "4a", 0.0719, 0.6217, 0.3637], ["S", "4a", 0.0892, 0.1285, 0.3786]], "relaxed_in": "r²SCAN", "starting_structure": "a measured one from the Crystallography Open Database"}, "values": {"binding_energy_from_the_valence_band_top_eV": 444.21, "binding_energy_shift_eV": 0.31, "initial_state_part_eV": -0.6, "screening_part_eV": 0.91, "counted_from": "the valence band's top", "reference_counted_from": "the Fermi level"}, "ground_state": {"method": "r²SCAN", "program": "our DFT code", "energy_above_hull_meV_per_atom": 0, "magnetic_order": "none"}, "run_times": {"this_property": ["Our DFT code, r²SCAN DFPT permittivity and Born charges with their ground state (16 atoms, 96 k-points, 504-point k-mesh for the density and further k-points of its own for the field's response): 2.5 min on 16 vCPUs (AMD EPYC).", "pydefect, image-charge correction: 1 s on 4 vCPUs (Intel Xeon).", "Its runs, timed or not, include those on its reference."]}}